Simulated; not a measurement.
{"formula": "Na2Tm2B2TeO10", "space_group": "P2_1/c", "property": "lattice thermal conductivity", "of": {"temperature_K": 300}, "method": {"name": "the phonons' Boltzmann equation with three-phonon, four-phonon and isotope scattering, and wave-like tunnelling between branches, on forces from r²SCAN", "program": "Our DFT code, phono3py 4.13 and FourPhonon 1.3, with our own scripts for the force constants", "known_error": "In our test of r²SCAN near 300 K on 44 crystals that are bonded in three dimensions, it lay typically 13% above single crystals' measured values and 50% above polycrystals', and one in ten was off by a factor of 2."}, "notes": ["The conductivity is a mean over directions, for the perfect lattice as it is at 0 K, whether or not that survives to this temperature.", "The force constants were fitted to the forces in 70 randomly displaced supercells, with Born charges found by perturbation theory in our DFT code with r²SCAN.", "The strongest bonds set the cubic forces' share, which says little of a loosely held atom.", "The carriers' medians are weighted by the heat that each mode carries, and that of the free path needn't be the product of the other two. These medians follow whichever modes still carry the heat, so more scattering can raise them.", "Branches are counted from the lowest at each wavevector.", "The phonons' mesh has 105 wavevectors, and a listed mode's share of the heat is that of all its equivalent wavevectors together. The modes nearest Γ also stand for the longer waves that the mesh misses, so their shares, and those of the lowest frequencies, depend on the mesh.", "Tunnelling between branches is in the conductivity, and is left out of the shares of the heat and of the medians.", "The 4f levels of Tm, which scatter phonons and hold heat in a real crystal, are left out.", "Wavevectors q are in the reciprocal axes of the conventional cell.", "Our tests of these vibrations against measurement had no crystal with a partly filled 4f shell in the core.", "The values leave out spin–orbit coupling.", "The remaining notes are on the crystal's structure and ground state.", "Tm is calculated as trivalent, with its 4f electrons held in the core, so their moment and levels are left out. Its PAW file is pslibrary's, regenerated with an added f projector that was set by agreement with VASP.", "Tm's empty 4f level may really lie below the conduction band, and narrow the gap.", "The gap in r²SCAN is usually too narrow, unless a real 4f level lies inside it.", "The ground state's values with spin–orbit coupling are our DFT code's without it, plus the changes that VASP finds in r²SCAN, since our DFT code can't add it with our PAW files that hold 4f electrons in the core."], "values": {"conductivity_W_per_m_K": 3.5, "conductivity_by_axis_W_per_m_K": {"a": 3.0, "b": 3.1, "c": 4.6}, "principal_conductivities_W_per_m_K": [2.8, 3.1, 4.7], "isotopically_pure_conductivity_W_per_m_K": 3.5, "conductivity_in_100_nm_grains_W_per_m_K": 2.6, "conductivity_by_axis_within_one_100_nm_grain_W_per_m_K": {"a": 2.1, "b": 2.3, "c": 3.4}, "frequency_below_which_heat_is_carried_in_100_nm_grains_cm-1": {"50%": 66, "90%": 185}, "percent_of_heat_by_the_lowest_three_branches_in_100_nm_grains": 67, "lattice_thermal_diffusivity_mm2_per_s": 1.4, "isochoric_heat_capacity_MJ_per_m3_K": 2.48, "heat_carriers": {"median_free_path_nm": 32, "median_speed_km_per_s": 2.7, "median_lifetime_ps": 9.6, "percent_of_heat_capacity_that_carries_half_the_heat": 0.69}, "frequency_below_which_heat_is_carried_cm-1": {"50%": 61, "90%": 129}, "percent_of_heat_by_frequency_cm-1": {"0 to 50": 38, "50 to 100": 49, "100 to 150": 5, "150 to 200": 2, "200 to 250": 1, "250 to 300": 1, "300 to 350": 1, "over 350": 5}, "percent_of_heat_by_branch": {"1": 30, "2": 26, "3": 18, "4": 3, "5": 8, "6": 1, "7 to 102": 14}, "modes_that_carry_the_most_heat": [{"branch": 3, "at": "q = (0, 0, 1/5)", "equivalent_wavevectors": 2, "frequency_cm-1": 62, "speed_km_per_s": 5.8, "lifetime_ps": 12, "percent_of_heat": 5.0}, {"branch": 3, "at": "q = (1/7, 0, −1/5)", "equivalent_wavevectors": 2, "frequency_cm-1": 69, "speed_km_per_s": 5.8, "lifetime_ps": 12, "percent_of_heat": 4.3}, {"branch": 1, "at": "q = (0, 1/3, 0)", "equivalent_wavevectors": 2, "frequency_cm-1": 32, "speed_km_per_s": 2.7, "lifetime_ps": 37, "percent_of_heat": 3.8}, {"branch": 2, "at": "q = (1/7, 0, 0)", "equivalent_wavevectors": 2, "frequency_cm-1": 24, "speed_km_per_s": 2.8, "lifetime_ps": 51, "percent_of_heat": 3.4}, {"branch": 1, "at": "q = (1/7, 0, −1/5)", "equivalent_wavevectors": 2, "frequency_cm-1": 32, "speed_km_per_s": 2.8, "lifetime_ps": 38, "percent_of_heat": 3.3}, {"branch": 1, "at": "q = (1/7, 0, 0)", "equivalent_wavevectors": 2, "frequency_cm-1": 20, "speed_km_per_s": 2.4, "lifetime_ps": 72, "percent_of_heat": 3.3}, {"branch": 1, "at": "q = (1/7, 1/3, 0)", "equivalent_wavevectors": 4, "frequency_cm-1": 37, "speed_km_per_s": 2.7, "lifetime_ps": 17, "percent_of_heat": 2.7}, {"branch": 1, "at": "q = (0, 1/3, 1/5)", "equivalent_wavevectors": 4, "frequency_cm-1": 41, "speed_km_per_s": 2.7, "lifetime_ps": 18, "percent_of_heat": 2.7}], "heat_capacity_weighted_anharmonic_linewidth_percent_of_frequency": 2.3, "cubic_forces_at_classical_thermal_displacements_percent_of_harmonic": 14, "four_phonon_percent_of_heat_carrying_phonons_scattering": 9, "tunnelling_percent_of_conductivity": 10}, "structure": {"cell": {"a": 6.253, "b": 9.816, "c": 6.658, "beta": 103.54}, "sites": [["Na", "4e", 0.4153, 0.1108, 0.83], ["Tm", "4e", 0.1264, 0.6664, 0.0225], ["B", "4e", 0.3373, 0.0999, 0.3725], ["Te", "2a", 0, 0, 0], ["O", "4e", 0.0041, 0.1516, 0.8211], ["O", "4e", 0.1621, 0.6168, 0.3623], ["O", "4e", 0.1959, 0.0611, 0.4904], ["O", "4e", 0.2915, 0.0629, 0.1614], ["O", "4e", 0.4778, 0.6715, 0.0521]], "relaxed_in": "r²SCAN", "starting_structure": "a measured one from the Crystallography Open Database"}, "ground_state": {"method": "r²SCAN", "program": "our DFT code", "energy_above_hull_meV_per_atom": 0, "magnetic_order_without_4f_moments": "none"}, "notes_on_the_results": {"notes": ["The direction of the lowest principal value lies 9° from the normal to b and c.", "The conductivity would be 10% higher without four-phonon scattering, and unchanged in the relaxation-time approximation.", "Our own correction for the longest sound waves, which phono3py's mesh samples poorly, gives 19% of the conductivity.", "The grains' walls are taken to scatter every phonon. The conductivity in grains includes 0.35 W/(m K) of tunnelling, which was calculated again with the walls' scattering added to the modes' widths. The values by axis within one grain include tunnelling.", "Tunnelling isn't calculated again for the mean values without four-phonon scattering and with one isotope of each element, but is held at 0.35 W/(m K).", "By the fitted force constants, the lowest optical mode at Γ is 72 cm⁻¹, with 39% of its kinetic energy on Na, 28% on Tm, 16% on Te and 15% on O; and the lowest mode of the waves that double the cell, at q = (1/2, 0, 0), is 46 cm⁻¹, moving the atoms mostly along c, with 55% of its kinetic energy on Tm, 20% on O and 19% on Te. A mode can be low because its atoms are heavy, so these shares needn't show which atom is held most loosely.", "A separate calculation of its harmonic spectrum, by frozen waves, found no imaginary mode at its own wavevectors."]}, "run_times": {"this_property": ["Drawing of randomly displaced supercells: 5 s on 4 vCPUs (AMD EPYC).", "Our DFT code, r²SCAN single point, 74 runs: from 9 s (102 atoms, 2 k-points) to 51 s (170 atoms, 4 k-points) on 16 vCPUs, summing to 27 min.", "Our DFT code, r²SCAN DFPT permittivity and Born charges with their ground state (34 atoms, 24 k-points, 32-point k-mesh for the field's response in a reduced basis): 4.3 min on 16 vCPUs (AMD EPYC).", "phono3py and FourPhonon, phonon Boltzmann transport with three-phonon scattering and randomly sampled four-phonon processes, after a fit of force constants to given forces (34 atoms, 105 three-phonon q-points): 9.3 min on 16 vCPUs (Intel Xeon).", "Together these used 11 vCPU-hours."]}}